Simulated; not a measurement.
{"material": "amorphous Sb₂₈Ge₁₃Ga₆Te₅₃", "family": "selector and phase-change alloys", "design": {"base": "Te", "second": "Sb", "second_percent": 28, "third": "Ge", "third_percent": 13, "fourth": "Ga", "fourth_percent": 6}, "nominal_atomic_percent": {"Ga": 6.0, "Ge": 13.0, "Sb": 28.0, "Te": 53.0}, "method": "One cell of this glass, which learned potentials quenched from the melt and DFT then relaxed. One cell's values scatter about the glass's. The melts were cooled under a load, which was chosen to bring six trial glasses near their measured densities. So fast a quench leaves more disorder than a real glass has, and the composition may really crystallise or unmix. VASP then calculated the cells in r²SCAN+rVV10 at one k-point, without spin. A cell counts as relaxed if no force is over 0.15 eV/Å. A learned potential proposes how the ions follow a strain or a field, and directions in which it slides are pinned. That can leave one cell's modulus a fifth too high. The moduli are Voigt's averages, an upper bound. Neighbours are counted within 0.4 Å of the sum of their covalent radii but not across four-membered rings, and their means are over the atoms. The mean bond length averages each kind of bond's median. The formation energy is from the elements' crystals and molecules, whose runs had their own cutoff and k-meshes, with no correction. The electrons' responses are plain r²SCAN's. The spectrum is of independent electrons on a finer mesh, with the empty bands raised by HSE06's shift. Tauc's line is fitted where α is 100,000 to 400,000 per cm. The index is at 1550 nm, from that spectrum alone. The index leaves out the defects' absorption, below the Tauc gap or under 0.25 eV in r²SCAN. A nearly gapless cell's index can be a fifth from the others'.", "check_against_measurements": {"summary": "Against measurements on chalcogenide films and glasses, this method's mean error, and its root-mean-square error in a change, were: density 3% low and 4% (32 cases, and 1 with no value); Young's modulus 14% low and 20% (32 cases); index 7% high and 11% (18 cases); dielectric constant κ 4% high and 24% (8 cases, and 2 with no value); Tauc gap 22% low and 29% (27 cases). Over amorphous materials of all sorts, they were 1% high and 2% for 50 bond lengths, and 1% high and 13% for 53 coordination numbers. Between like materials the Tauc gap did no better than predicting no change. There were too few cases to judge dielectric constant κ. No formation energy or thermal conductivity was compared.", "properties": {"density": {"bar": "met", "least_change_taken_as_resolved": "10%"}, "Young's modulus": {"bar": "missed, with an error in a change of 20%, against a bar of 13% and 44% for predicting no change", "least_change_taken_as_resolved": "22%"}, "refractive index": {"bar": "missed, with an error in a change of 11%, against a bar of 3.5% and 22% for predicting no change", "least_change_taken_as_resolved": "13%"}, "mean bond length": {"bar": "missed, with an error in a change of 2.7% among films, against a bar of 2% and 22% for predicting no change", "least_change_taken_as_resolved": "4%"}, "mean coordination number": {"bar": "missed, with an error in a change of 13% (15% among films), against a bar of 10% and 69% for predicting no change", "least_change_taken_as_resolved": "17%"}}, "failed": {"Tauc gap, between like materials": "an error in a change of 29%, against a bar of 9% and 24% for predicting no change"}}, "atoms_in_the_cell": {"Ga": 6, "Ge": 13, "Sb": 28, "Te": 53}, "density_g_per_cm3": 5.825, "youngs_modulus_gpa": 28.101, "mean_coordination": 2.92, "mean_bond_length_angstrom": 2.834, "formation_energy_ev_per_atom": -0.022, "bulk_modulus_gpa": 21.239, "shear_modulus_gpa": 10.981, "failures": [], "structure_from_the_learned_potential": {"cubic_cell_side_angstrom": 14.793, "positions_angstrom": {"Ga": [[3.387, 10.138, 5.363], [7.521, 5.302, 5.023], [12.597, 4.313, 14.294], [0.489, 5.859, 2.064], [1.781, 10.038, 9.193], [7.029, 12.446, 5.089]], "Ge": [[14.77, 8.113, 13.805], [6.85, 13.973, 12.592], [3.672, 6.599, 4.49], [2.361, 1.963, 2.157], [1.63, 4.106, 13.818], [7.361, 1.167, 3.537], [3.343, 0.571, 12.859], [13.041, 3.07, 10.751], [6.3, 3.153, 4.75], [10.725, 14.712, 4.684], [9.137, 3.072, 12.213], [10.398, 0.56, 8.625], [14.444, 14.035, 3.402]], "Sb": [[7.164, 9.65, 2.563], [11.919, 5.062, 7.283], [5.126, 2.145, 6.957], [3.169, 0.177, 5.783], [11.115, 11.371, 3.575], [11.402, 11.693, 10.322], [9.906, 0.808, 0.77], [4.412, 6.065, 8.485], [11.581, 6.765, 11.623], [7.022, 4.024, 1.347], [10.702, 13.858, 12.129], [12.322, 9.647, 7.81], [11.08, 7.008, 3.554], [6.96, 9.91, 7.851], [2.065, 2.219, 9.744], [10.074, 12.788, 7.907], [8.061, 7.957, 13.82], [9.017, 10.454, 11.315], [0.163, 9.609, 3.339], [13.833, 1.132, 7.166], [3.216, 12.729, 2.237], [3.513, 10.924, 12.762], [12.523, 9.22, 4.887], [7.649, 6.821, 11.065], [5.625, 3.501, 11.659], [4.567, 13.278, 14.089], [3.695, 7.636, 12.495], [14.127, 11.469, 12.22]], "Te": [[1.029, 1.696, 4.741], [4.977, 11.807, 6.655], [3.086, 12.047, 10.268], [0.849, 5.999, 4.653], [3.907, 2.635, 14.445], [3.018, 4.032, 7.042], [8.658, 10.401, 5.608], [0.859, 1.087, 12.159], [6.115, 9.797, 14.683], [7.534, 0.022, 6.045], [14.049, 5.497, 12.407], [5.809, 7.087, 6.092], [12.558, 13.277, 6.098], [13.466, 7.659, 1.532], [12.366, 9.479, 13.14], [4.497, 4.337, 3.161], [11.449, 2.04, 13.388], [1.614, 12.026, 4.729], [9.943, 9.579, 1.674], [12.909, 4.883, 4.551], [14.513, 11.358, 8.261], [9.62, 6.578, 6.148], [13.455, 7.197, 8.53], [1.174, 10.807, 14.424], [6.714, 4.411, 9.077], [1.258, 8.183, 11.013], [5.514, 8.574, 10.472], [12.956, 13.486, 13.773], [4.496, 0.386, 3.013], [7.348, 1.352, 14.192], [9.645, 3.088, 2.378], [6.823, 12.454, 2.519], [1.472, 14.631, 8.256], [8.772, 12.452, 13.742], [8.512, 1.108, 10.356], [1.176, 14.439, 1.118], [14.473, 3.778, 8.545], [3.182, 4.968, 11.251], [14.478, 3.474, 1.193], [7.47, 12.164, 9.569], [7.955, 6.361, 2.61], [4.681, 0.92, 10.556], [9.327, 8.331, 9.276], [10.661, 4.331, 10.17], [12.726, 0.422, 9.833], [2.471, 6.364, 0.441], [12.402, 0.904, 2.822], [2.43, 8.494, 7.171], [10.57, 5.982, 14.246], [3.928, 8.911, 3.104], [10.73, 2.096, 6.513], [6.181, 5.811, 13.851], [13.472, 11.614, 1.927]]}}, "structure_relaxed_by_dft": {"cubic_cell_side_angstrom": 14.871, "positions_angstrom": {"Ga": [[3.408, 10.234, 5.362], [7.566, 5.411, 5.154], [12.711, 4.313, 14.342], [0.498, 5.929, 2.033], [1.854, 10.029, 9.229], [7.072, 12.628, 5.077]], "Ge": [[14.817, 8.156, 13.88], [6.856, 14.105, 12.623], [3.684, 6.677, 4.558], [2.324, 1.864, 2.209], [1.63, 4.15, 13.967], [7.397, 1.286, 3.571], [3.394, 0.553, 12.996], [13.028, 3.065, 10.795], [6.374, 3.225, 4.903], [10.767, 0.007, 4.665], [9.102, 2.985, 12.46], [10.393, 0.569, 8.613], [14.377, 13.846, 3.308]], "Sb": [[7.256, 9.816, 2.626], [12.01, 5.055, 7.44], [5.054, 2.184, 7.021], [3.159, 0.219, 5.766], [11.155, 11.345, 3.667], [11.494, 11.815, 10.267], [10.034, 0.748, 0.904], [4.437, 6.166, 8.499], [11.661, 6.712, 11.634], [6.901, 4.145, 1.434], [10.787, 13.98, 12.119], [12.393, 9.675, 7.873], [11.169, 6.921, 3.663], [6.953, 10.037, 7.899], [2.074, 2.142, 9.862], [10.178, 12.857, 7.848], [8.107, 7.991, 13.938], [9.085, 10.603, 11.318], [0.158, 9.593, 3.299], [13.971, 1.178, 7.163], [3.146, 12.694, 2.177], [3.584, 10.963, 12.862], [12.629, 9.198, 4.94], [7.724, 6.921, 11.143], [5.737, 3.531, 11.596], [4.634, 13.329, 14.225], [3.744, 7.642, 12.561], [14.204, 11.476, 12.188]], "Te": [[1.018, 1.828, 4.811], [4.99, 11.944, 6.638], [3.101, 12.065, 10.34], [0.74, 6.104, 4.644], [3.851, 2.632, 14.568], [3.045, 4.176, 6.953], [8.654, 10.535, 5.596], [0.916, 0.959, 12.234], [6.246, 9.913, 14.753], [7.643, 0.106, 6.061], [14.146, 5.499, 12.433], [5.843, 7.22, 6.158], [12.612, 13.403, 6.077], [13.507, 7.674, 1.454], [12.477, 9.45, 13.128], [4.516, 4.337, 3.303], [11.516, 1.978, 13.577], [1.557, 12.041, 4.704], [10.009, 9.577, 1.728], [13.026, 4.787, 4.561], [14.611, 11.351, 8.384], [9.732, 6.652, 6.208], [13.513, 7.266, 8.725], [1.145, 10.872, 14.455], [6.756, 4.519, 9.054], [1.323, 8.209, 11.066], [5.585, 8.684, 10.573], [13.031, 13.48, 13.757], [4.451, 0.261, 3.033], [7.422, 1.407, 14.228], [9.565, 2.962, 2.6], [7.004, 12.63, 2.484], [1.449, 14.714, 8.314], [8.837, 12.579, 13.719], [8.548, 1.083, 10.444], [1.139, 14.464, 1.127], [14.589, 3.817, 8.63], [3.276, 5.005, 11.286], [14.597, 3.524, 1.208], [7.523, 12.31, 9.577], [7.886, 6.442, 2.683], [4.702, 0.915, 10.655], [9.303, 8.449, 9.28], [10.677, 4.311, 10.121], [12.723, 0.446, 9.826], [2.596, 6.313, 0.528], [12.512, 0.851, 2.726], [2.407, 8.56, 7.132], [10.6, 5.857, 14.29], [4.004, 8.991, 3.125], [10.753, 2.175, 6.548], [6.255, 5.841, 13.95], [13.469, 11.586, 1.865]]}}, "run_times": ["melt and quench on a learned NEP in LAMMPS, and an anneal on PET-MAD-S 1.6, 6 runs (100 atoms): 979 to 1,253 s each on 4 vCPUs (AMD EPYC).", "r²SCAN+rVV10 relaxation in VASP, 6 runs (100 atoms): 703 to 1,104 s each on 16 vCPUs (AMD EPYC, Intel Xeon).", "r²SCAN response to a field in VASP, with no result, 3 runs: 97 to 16,607 s each on 16 vCPUs (AMD EPYC, Intel Xeon).", "r²SCAN+rVV10 elastic constants in VASP, 6 runs (100 atoms): 940 to 1,512 s each on 16 vCPUs (AMD EPYC).", "HSE06 levels in VASP, 4 runs (100 atoms): 191 to 266 s each on 16 vCPUs (AMD EPYC, Intel Xeon).", "r²SCAN optical spectrum in VASP, 4 runs (100 atoms): 439 to 749 s each on 16 vCPUs (AMD EPYC, Intel Xeon).", "r²SCAN response to a field in VASP (100 atoms): 4,481 s on 16 vCPUs (Intel Xeon)."]}